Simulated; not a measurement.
{"material": "amorphous SiO₂/largely crystalline HfO₂ with an oxide layer of 50% Ra and 50% Yb", "family": "dipole layers between amorphous silica and largely crystalline hafnia", "design": {"dopant": "Yb", "codopant": "Ra", "share": 50}, "added_cations_1e14_per_cm2": {"Ra": 3.63, "Yb": 3.63}, "method": "Learned potentials made this structure. NEP89 quenched the two films, and PET-MAD relaxed them, and then, with every mass set to 25 u, melted the middle of the stack at 5000 K, held it at 3200 K for 4.5 ps, cooled it to 1400 K in 9 ps and then to 100 K, and relaxed it. r²SCAN in VASP at 420 eV (PAW, Γ point, dipole correction) then relaxed it for up to 12 steps, towards 0.12 eV/Å. Atoms tagged 0 stayed where the potentials put them, and those tagged 2 moved as one body. A threshold shift is the vacuum step of a blank, which is the same stack with a layer of HfO₂, less this stack's. The learned potential is poor for open 4f shells, so it melted Lu in place of Yb, and only the DFT relaxation tells the two apart. There Yb is trivalent, with its 4f electrons held in the core, so their levels are left out of the gap. Our DFT code has no PAW file of Eu, Gd or Yb with 4f in the core, so VASP calculated these cells. The undoped ones are our DFT code's.", "check_against_measurements": {"summary": "This method missed its check against measured shifts twice. At first, against the stack with no layer, only three of La, Al, Y, Mg and Sc had the right sign, where four were asked. The blank was brought in after that, and Ti, Ta, Sr and three lanthanides were tried, the last with Y standing in for them in the melt. Differences between layers were then 0.32 V off (root mean square), where 0.25 was allowed and predicting no change gives 0.44. Against the blank, ten of the 11 shifts were too negative, and two of the three measured as positive weren't reproduced. The most negative shift was about twice the largest reported for it, and for the four new elements with negative measured shifts, differences were no better than predicting none. So the check supports a large change's direction, and not its size. Most measured doses are unknown, and two values are inferred from abstracts. The other elements, and the gap, thickness and energy, are unchecked.", "properties": {"threshold shift": {"bar": "missed, with differences between layers 0.32 V off, where 0.25 was allowed and predicting no change gives 0.44, and two of three measured positive shifts not reproduced", "least_change_taken_as_resolved": "0.75 V"}}}, "limits": "There is no silicon channel, gate metal or fixed charge, and the layer was put at the interface by hand. The potentials have no explicit long-range electrostatics. PET-MAD's energies favour large dipoles more than r²SCAN's do, so it probably exaggerates differences between layers. The slab's free faces can set its gap. The melt's height is fixed by an assumed volume for each oxide, which the added thickness mostly repeats.", "zero_of_the_shifts": "The blank only adds HfO₂ to HfO₂, which should shift nothing, yet its vacuum step lies 0.26 ± 0.05 V from that of the stack with no layer, for an unknown cause. So the zero of these shifts is unsure by about that much, and those from the blank were mostly more negative than the measured ones.", "cells": 128, "threshold_shift_V": {"mean": -0.791, "standard_error": 0.085}, "added_thickness_angstrom": {"mean": 3.121, "standard_error": 0.024}, "slab_gap_r2SCAN_plus_HSE06_opening_eV": {"mean": 4.819, "standard_error": 0.071}, "energy_per_cation_from_crystalline_oxide_eV": {"mean": -0.601, "standard_error": 0.033}, "single_cells_shifts_V": [1.42, -0.71, -0.65, -0.28, -1.6, -0.66, -0.73, -0.95, -2.46, -1.31, -0.5, -1.33, -0.38, -0.16, -2.47, -1.18, -1.21, -0.54, -1.22, -0.0, -0.17, -2.35, -0.84, -0.83, -0.53, -1.81, -1.36, -0.66, -2.33, -0.25, 0.41, -1.53, -1.53, -0.27, 0.81, -0.97, -2.54, -2.22, -1.37, -2.7, -0.69, -0.18, -1.83, -0.56, -0.97, -0.66, 0.21, 0.64, -0.45, -0.1, -0.49, -1.52, 1.15, 0.18, -0.72, -0.91, -0.26, -1.7, 0.63, -0.47, -1.23, -1.93, -0.18, -0.15, -0.83, -0.59, -1.33, 0.08, -0.65, -0.71, 1.36, 0.05, 1.12, -1.69, -0.51, -0.95, -1.56, -0.3, -1.33, -0.92, -2.33, -0.98, -0.59, 0.07, 0.12, -3.4, 0.01, -0.2, -1.17, -2.0, 0.49, -2.5, -0.29, -1.67, 0.54, -1.26, -2.16, 0.58, -2.05, -0.47, -1.53, -1.71, -0.63, 0.32, 0.04, -2.69, 0.83, -0.52, -0.87, 1.02, 0.24, -0.35, -1.19, -1.01, 0.46, -0.71, 0.06, -2.03, -0.84, 0.15, -0.7, -1.37, -0.02, -1.91, -3.09, -0.92, -0.42, -1.66], "report": "Means over 128 cells, each ± its standard error. Learned potentials melted, quenched and relaxed them, and r²SCAN relaxed their middles further.\nThreshold shift from the blank: −0.79 ± 0.08 V. Single cells scatter by 0.96 V, with quartiles of −1.37, −0.70 and −0.18 V.\nThat is a dipole of −0.29 ± 0.03 D for each added cation, counted positive where the hafnia's side is positive.\nFrom the stack with no layer, the shift would be −0.53 ± 0.09 V. The check against measurements didn't settle which zero is better.\nFormal ionic charges on the same atoms, with no electronic screening, would give −0.86 ± 0.36 V from the blank.\nNo measured shift was compared for Ra.\nNo measured shift was compared for Yb.\nRa: effective coordination number 6.1, with Ra–O bonds of 2.81 Å. Of its oxygens, 32% also bind Si and 72% Hf. Its depths have a standard deviation of 1.8 Å.\nYb: effective coordination number 4.8, with Yb–O bonds of 2.17 Å. Of its oxygens, 52% also bind Si and 49% Hf. Its depths have a standard deviation of 2.1 Å.\nAgainst the stack with no layer, Si–O–Si bridges change by −1.3 ± 0.2 a cell, and oxygens on just one Si by +2.7 ± 0.3. Against the blank, whose HfO₂ itself opens about two bridges, they change by +0.7 ± 0.2 and −1.4 ± 0.3.\nThickness added to the stack with no layer: +3.12 ± 0.02 Å. The melt was held 3.03 Å taller, by an assumed 41.7 Å³ for each added cation with its oxygen, so this thickness mostly repeats an input.\nGap of the whole slab: 4.82 ± 0.07 eV, against 5.09 in the blank. It is r²SCAN's mean of 3.71 eV, plus the 1.11 eV that HSE06 adds in 4 of the cells.\nIn r²SCAN the highest filled state lies 91% on O, with 20% in the two unmelted outer layers. In r²SCAN the lowest empty state lies 48% on Hf, 29% on O, 10% on Yb, 9% on Si, with 51% in the two unmelted outer layers. A state's shares are of its weight inside VASP's PAW spheres, and another division would give other shares.\nEnergy to take in a cation from RaO (space group 225, relaxed in r²SCAN in VASP) and Yb₂O₃ (space group 206, relaxed in r²SCAN in VASP): −0.60 ± 0.03 eV. It includes what the fast quench leaves in the glass.\nThe learned potential is poor for open 4f shells, so it melted Lu in place of Yb, and only the DFT relaxation tells the two apart. The undoped ones are our DFT code's.\nr²SCAN's root mean square force on the melted atoms was 0.42 eV/Å before it relaxed them. The largest force left in a cell has a median of 0.23 eV/Å, and is at most 3.93.", "run_times": ["melt and quench of 2 cells with the learned potential PET-MAD, 64 runs (162 atoms): 2,057 to 6,083 s each on 4 vCPUs (AMD EPYC, Intel Xeon).", "r²SCAN relaxation in VASP, 128 runs (162 atoms): 1,213 to 7,098 s each on 16 vCPUs (AMD EPYC, Intel Xeon).", "HSE06 single point in VASP, 4 runs (162 atoms): 1,849 to 2,240 s each on 16 vCPUs (AMD EPYC, Intel Xeon)."]}